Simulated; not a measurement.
{"material": "amorphous Hf₀.₇Ti₀.₃O₁.₄₅N₀.₃₆ on monolayer WSe₂", "family": "amorphous insulators on monolayer channels", "design": {"channel": "WSe2", "host": "Hf", "guest": "Ti", "share": 0.3, "nitrogen": 0.2}, "what": "one periodic stack of amorphous Hf₀.₇Ti₀.₃O₁.₄₅N₀.₃₆ and monolayer WSe₂, with two interfaces", "formula": "Hf30Ti13W12H8N16O66Se24", "method": "A stack is periodic, with one perfect trigonal prismatic sheet of 12 formula units between the two faces of a film of the insulator. The film was melted and quenched alone by the learned potential PET-MAD, with every mass set to 25 u, and four hydrogens on each face, which extra anions balance (two H₂O in an oxide). Restraints kept it within 21 Å, the anions apart, and each hydrogen on an anion near its face. That potential, with D3's dispersion, laid the sheet on the film and set the stack's height. Then r²SCAN+rVV10 relaxed its atoms for up to about eight steps at Γ, and r²SCAN at one other k-point lined up the sheet and the film's middle by the potentials at their atoms. The insulator's edges are medians over 6 cells of the glass alone, which PET-MAD quenched and r²SCAN relaxed. They are from PBE0 with 1/ε∞ of exact exchange, in one snapshot of PET-MAD's zero-point and 300 K vibrations. The sheet is cut from the 2H crystal, as r²SCAN+rVV10 relaxes that. Its edges are the free sheet's in HSE06, each moved as spin–orbit coupling moves r²SCAN's. The code is our DFT code, but for the crystal, the spin–orbit shifts and the glass's ε∞, which are VASP's.", "check_against_measurements": {"summary": "This method failed its check, against 20 barriers for holes by photoemission on MoS₂ and WS₂ of one or more layers. A change of insulator was 1.31 eV off (root mean square), where 0.5 was allowed and predicting no change gives 1.28. The values were 1.0 eV off, and the worst, one each of TiO₂ and ZnO, 2.5 eV. Three changes of channel on silica were 0.95 eV off, against 0.57. Six conduction edges by internal photoemission were from 0.4 eV too low to 1.4 eV too high. These figures are from before hydrogen was tethered to the anions in the melt. The channel's gap, which the barrier for electrons subtracts, is unchecked, as are the density, the permittivity and the bonds.", "properties": {}}, "caveats": ["The barriers rest on the dipoles of the film's faces, which the potential and the assumed amount of hydrogen set, and the standard errors leave that out. The potential feels no long-range field, and nothing keeps a film unpolarised. So a stack's barriers are for the film's middle, between faces whose own can differ by 2 eV. An insulator that is grown on a sheet may meet it quite differently, and its screening of the sheet's gap isn't included.", "A stack has a gap if r²SCAN gives it over 0.3 eV at its one k-point. The others are averaged in, and the mean is unsound if they are the majority.", "By our own rule, a cell is partly crystallised if its cations' strongest Bragg peak is over half a perfect crystal's. Glassy ones have 0.15 to 0.4 of it, and some lie between.", "The hybrid's gaps of these glasses can miss those of real films by about 2 eV either way. Silica's is 9.9 eV against a measured 8.9 (Afanas'ev and Stesmans, 2000).", "The quick quench leaves defects in some films, such as molecules of water, or silicon with under four anions."], "this_stack": {"electron_barrier_ev": 0.765, "hole_barrier_ev": 1.571, "r2scan_gap_at_one_k_point_ev": 2.009}, "mean_of_all_stacks": {"electron_barrier_ev": 0.679, "hole_barrier_ev": 1.654, "percent_with_a_gap": 100.0}, "partly_crystallised": false, "strongest_bragg_peak_of_the_cations": 0.251, "closest_pair_across_without_hydrogen": {"atoms": "Se–O", "angstrom": 2.92}, "hydrogens_on_no_anion": 0, "oxygens_with_two_or_more_hydrogens": 0, "quench_ps": 14.1, "structure_from_learned_potential": {"lattice_angstrom": [[11.424, 0.0, 0.0], [-5.712, 9.894, 0.0], [0.0, 0.0, 24.965]], "sites_fractional": [["W", 0.1591, 0.6745, 0.0576], ["Se", 0.8266, 0.3428, 0.9904], ["Se", 0.8255, 0.3408, 0.1238], ["W", 0.3233, 0.0055, 0.058], ["Se", 0.9923, 0.6742, 0.991], ["Se", 0.9925, 0.6743, 0.1243], ["W", 0.1583, 0.1738, 0.0575], ["Se", 0.8254, 0.8394, 0.9903], ["Se", 0.8249, 0.8418, 0.1241], ["W", 0.3256, 0.5074, 0.0575], ["Se", 0.9937, 0.1753, 0.99], ["Se", 0.9912, 0.1739, 0.1237], ["W", 0.4913, 0.8399, 0.0564], ["Se", 0.1595, 0.508, 0.9909], ["Se", 0.1585, 0.5072, 0.124], ["W", 0.4914, 0.3414, 0.0581], ["Se", 0.1583, 0.0071, 0.991], ["Se", 0.158, 0.0074, 0.1246], ["W", 0.6588, 0.6745, 0.0575], ["Se", 0.3255, 0.3406, 0.9911], ["Se", 0.3246, 0.3406, 0.1245], ["W", 0.8269, 0.0077, 0.0561], ["Se", 0.4921, 0.6728, 0.9904], ["Se", 0.4923, 0.675, 0.1238], ["W", 0.66, 0.1764, 0.0565], ["Se", 0.3245, 0.8404, 0.9904], ["Se", 0.3265, 0.8404, 0.1242], ["W", 0.8258, 0.5078, 0.0576], ["Se", 0.4888, 0.1724, 0.9925], ["Se", 0.4927, 0.1739, 0.124], ["W", 0.9918, 0.8409, 0.0577], ["Se", 0.6582, 0.507, 0.9913], ["Se", 0.659, 0.508, 0.1243], ["W", 0.9922, 0.3409, 0.057], ["Se", 0.6591, 0.0081, 0.9897], ["Se", 0.6597, 0.0097, 0.1207], ["Hf", 0.4788, 0.708, 0.7103], ["N", 0.527, 0.3556, 0.3407], ["O", 0.3783, 0.9291, 0.2799], ["O", 0.6184, 0.1837, 0.2652], ["O", 0.2109, 0.9301, 0.8068], ["O", 0.5465, 0.0439, 0.5839], ["O", 0.3031, 0.2151, 0.7837], ["Hf", 0.3628, 0.5821, 0.3457], ["Hf", 0.0105, 0.4947, 0.5934], ["O", 0.5264, 0.4259, 0.7533], ["Hf", 0.3653, 0.1745, 0.5257], ["Hf", 0.4481, 0.2307, 0.7224], ["Hf", 0.1992, 0.9877, 0.4339], ["N", 0.8271, 0.3068, 0.3633], ["O", 0.4462, 0.4722, 0.8647], ["O", 0.0025, 0.0454, 0.8362], ["N", 0.1868, 0.8035, 0.6905], ["O", 0.565, 0.2824, 0.5451], ["N", 0.6453, 0.3254, 0.4327], ["Hf", 0.6369, 0.9639, 0.6269], ["Ti", 0.9372, 0.979, 0.3608], ["O", 0.5023, 0.5762, 0.6595], ["N", 0.5475, 0.626, 0.2844], ["O", 0.5668, 0.1064, 0.3631], ["Ti", 0.9232, 0.4585, 0.7372], ["O", 0.4083, 0.8309, 0.7615], ["O", 0.8319, 0.0026, 0.655], ["O", 0.1555, 0.3321, 0.8196], ["Ti", 0.5497, 0.0163, 0.7495], ["N", 0.3185, 0.7073, 0.3916], ["Ti", 0.9978, 0.3689, 0.4898], ["O", 0.8132, 0.2775, 0.4821], ["Hf", 0.0917, 0.1846, 0.5252], ["N", 0.8031, 0.7548, 0.6566], ["O", 0.0646, 0.5849, 0.7748], ["O", 0.6473, 0.7048, 0.7439], ["O", 0.3511, 0.2483, 0.4515], ["O", 0.5069, 0.5543, 0.385], ["Hf", 0.0153, 0.2927, 0.3782], ["Ti", 0.7065, 0.2054, 0.4202], ["O", 0.7034, 0.0835, 0.791], ["O", 0.2217, 0.5532, 0.6082], ["N", 0.0839, 0.792, 0.462], ["Hf", 0.8815, 0.5114, 0.3798], ["N", 0.148, 0.0331, 0.5114], ["N", 0.5126, 0.0843, 0.6861], ["Ti", 0.6523, 0.8194, 0.2928], ["Hf", 0.0796, 0.8304, 0.5426], ["Hf", 0.6569, 0.5499, 0.6956], ["N", 0.2834, 0.2878, 0.5641], ["O", 0.1578, 0.3156, 0.6614], ["Ti", 0.6106, 0.6746, 0.5302], ["O", 0.0183, 0.3224, 0.5592], ["Hf", 0.8767, 0.9102, 0.5909], ["O", 0.7741, 0.1787, 0.6371], ["O", 0.5055, 0.1333, 0.7883], ["O", 0.4355, 0.6011, 0.5552], ["Ti", 0.5478, 0.0144, 0.2968], ["O", 0.8657, 0.0788, 0.3965], ["N", 0.6369, 0.939, 0.2394], ["O", 0.3813, 0.0315, 0.4755], ["N", 0.0666, 0.2735, 0.4565], ["O", 0.6201, 0.3091, 0.8843], ["O", 0.9778, 0.858, 0.7409], ["O", 0.8685, 0.2575, 0.8623], ["O", 0.8092, 0.3984, 0.5716], ["O", 0.0606, 0.9166, 0.6169], ["N", 0.6456, 0.5348, 0.4928], ["Hf", 0.3278, 0.442, 0.6185], ["O", 0.6713, 0.8401, 0.577], ["O", 0.246, 0.8152, 0.5735], ["O", 0.3698, 0.3069, 0.6654], ["O", 0.6144, 0.7633, 0.4723], ["O", 0.9375, 0.2918, 0.7451], ["O", 0.0098, 0.1567, 0.318], ["O", 0.0544, 0.6634, 0.3531], ["O", 0.6325, 0.9111, 0.71], ["O", 0.2013, 0.4069, 0.3514], ["Hf", 0.9859, 0.75, 0.6699], ["O", 0.2959, 0.6512, 0.2868], ["O", 0.6174, 0.3598, 0.6681], ["Hf", 0.1601, 0.6628, 0.4478], ["Hf", 0.7704, 0.9527, 0.46], ["Ti", 0.7207, 0.4073, 0.5024], ["O", 0.8614, 0.8588, 0.4212], ["Hf", 0.6427, 0.2396, 0.6138], ["Hf", 0.4363, 0.9096, 0.4363], ["Ti", 0.3363, 0.7086, 0.5712], ["O", 0.0288, 0.1142, 0.6028], ["O", 0.3334, 0.0839, 0.6006], ["Hf", 0.3474, 0.9315, 0.6398], ["O", 0.9842, 0.0938, 0.7375], ["Hf", 0.1232, 0.0435, 0.7691], ["O", 0.7583, 0.5999, 0.3877], ["Ti", 0.8345, 0.6926, 0.4626], ["O", 0.3478, 0.7677, 0.4926], ["O", 0.1039, 0.0105, 0.3707], ["N", 0.8621, 0.7726, 0.5298], ["Ti", 0.6363, 0.5349, 0.328], ["O", 0.3493, 0.5605, 0.7545], ["Hf", 0.811, 0.8768, 0.7174], ["Hf", 0.9588, 0.2207, 0.6719], ["O", 0.8545, 0.5704, 0.7052], ["Hf", 0.6988, 0.2419, 0.8309], ["Hf", 0.2122, 0.7721, 0.7639], ["Hf", 0.5155, 0.4048, 0.4246], ["Hf", 0.2453, 0.7668, 0.3266], ["O", 0.8786, 0.5492, 0.4642], ["Hf", 0.2064, 0.1426, 0.6337], ["O", 0.2401, 0.0673, 0.7035], ["O", 0.5745, 0.8738, 0.3403], ["Hf", 0.3498, 0.4127, 0.7971], ["O", 0.7679, 0.4763, 0.307], ["O", 0.8243, 0.8654, 0.3076], ["O", 0.0356, 0.4724, 0.418], ["O", 0.8837, 0.0331, 0.5223], ["O", 0.9723, 0.422, 0.6666], ["Hf", 0.9655, 0.2083, 0.8112], ["Ti", 0.6468, 0.2887, 0.3231], ["O", 0.6347, 0.0185, 0.4518], ["O", 0.2973, 0.9187, 0.3853], ["O", 0.1033, 0.5575, 0.5166], ["O", 0.9942, 0.6617, 0.599], ["N", 0.4336, 0.7979, 0.6354], ["O", 0.775, 0.3852, 0.7788], ["H", 0.5644, 0.8935, 0.2106], ["H", 0.0945, 0.1892, 0.2996], ["H", 0.5118, 0.5934, 0.2465], ["H", 0.721, 0.0107, 0.2203], ["H", 0.3025, 0.9996, 0.8166], ["H", 0.5221, 0.4599, 0.8719], ["H", 0.5506, 0.2664, 0.911], ["H", 0.0195, 0.0359, 0.8734]]}, "structure_after_r2scan": {"lattice_angstrom": [[11.424, 0.0, 0.0], [-5.712, 9.894, 0.0], [0.0, 0.0, 24.965]], "sites_fractional": [["W", 0.1165, 0.6563, 0.049], ["Se", 0.7863, 0.3251, 0.9826], ["Se", 0.7831, 0.3228, 0.1164], ["W", 0.2821, 0.9888, 0.0494], ["Se", 0.9495, 0.6561, 0.9823], ["Se", 0.9503, 0.6569, 0.1162], ["W", 0.1167, 0.1567, 0.0494], ["Se", 0.7831, 0.8227, 0.9816], ["Se", 0.7825, 0.8236, 0.1157], ["W", 0.2832, 0.4899, 0.0489], ["Se", 0.9512, 0.1576, 0.9821], ["Se", 0.9489, 0.1555, 0.116], ["W", 0.4489, 0.8225, 0.048], ["Se", 0.1162, 0.4893, 0.9819], ["Se", 0.117, 0.4902, 0.1161], ["W", 0.4488, 0.3232, 0.0493], ["Se", 0.1159, 0.9899, 0.9823], ["Se", 0.116, 0.9893, 0.1162], ["W", 0.6162, 0.6568, 0.0488], ["Se", 0.2826, 0.323, 0.982], ["Se", 0.2829, 0.3237, 0.1163], ["W", 0.7837, 0.99, 0.0482], ["Se", 0.4495, 0.6556, 0.9814], ["Se", 0.4499, 0.6573, 0.1157], ["W", 0.6172, 0.159, 0.0483], ["Se", 0.2819, 0.8228, 0.9817], ["Se", 0.2836, 0.8226, 0.1158], ["W", 0.7837, 0.4897, 0.0495], ["Se", 0.447, 0.1552, 0.9829], ["Se", 0.4498, 0.1565, 0.116], ["W", 0.9492, 0.8229, 0.0491], ["Se", 0.617, 0.4895, 0.9827], ["Se", 0.6162, 0.4901, 0.116], ["W", 0.9503, 0.3234, 0.0494], ["Se", 0.6168, 0.9914, 0.9811], ["Se", 0.6159, 0.9912, 0.1133], ["Hf", 0.4957, 0.7112, 0.7131], ["N", 0.544, 0.3652, 0.3439], ["O", 0.3767, 0.9311, 0.2833], ["O", 0.6215, 0.1886, 0.2613], ["O", 0.2264, 0.9297, 0.8094], ["O", 0.5635, 0.0517, 0.5866], ["O", 0.3202, 0.2187, 0.7856], ["Hf", 0.366, 0.5847, 0.349], ["Hf", 0.0232, 0.5009, 0.595], ["O", 0.5424, 0.4299, 0.7567], ["Hf", 0.3823, 0.1801, 0.5311], ["Hf", 0.4677, 0.2351, 0.7252], ["Hf", 0.22, 0.0118, 0.436], ["N", 0.8242, 0.3118, 0.3616], ["O", 0.4615, 0.4781, 0.8667], ["O", 0.0156, 0.0461, 0.8363], ["N", 0.1997, 0.803, 0.6956], ["O", 0.5782, 0.292, 0.551], ["N", 0.6639, 0.3395, 0.4414], ["Hf", 0.6522, 0.971, 0.6307], ["Ti", 0.948, 0.9893, 0.3619], ["O", 0.5199, 0.5809, 0.6617], ["N", 0.5555, 0.634, 0.2891], ["O", 0.5704, 0.1228, 0.3594], ["Ti", 0.9368, 0.4589, 0.739], ["O", 0.4234, 0.8321, 0.7645], ["O", 0.8473, 0.0076, 0.6585], ["O", 0.173, 0.3361, 0.8226], ["Ti", 0.5652, 0.0172, 0.7525], ["N", 0.3174, 0.7063, 0.3955], ["Ti", 0.0001, 0.3626, 0.4928], ["O", 0.8259, 0.2365, 0.4738], ["Hf", 0.1056, 0.1914, 0.5287], ["N", 0.8171, 0.7589, 0.6598], ["O", 0.0766, 0.5819, 0.7782], ["O", 0.6633, 0.7077, 0.7474], ["O", 0.3605, 0.2343, 0.4501], ["O", 0.5056, 0.5523, 0.3898], ["Hf", 0.0195, 0.2971, 0.3816], ["Ti", 0.7037, 0.206, 0.4192], ["O", 0.7211, 0.085, 0.7934], ["O", 0.233, 0.5569, 0.6091], ["N", 0.0892, 0.8054, 0.4657], ["Hf", 0.8776, 0.5106, 0.3846], ["N", 0.1607, 0.0429, 0.5148], ["N", 0.5319, 0.0876, 0.6888], ["Ti", 0.6589, 0.8287, 0.2919], ["Hf", 0.1071, 0.8482, 0.5486], ["Hf", 0.6722, 0.554, 0.6991], ["N", 0.2994, 0.2931, 0.5668], ["O", 0.1772, 0.3237, 0.6627], ["Ti", 0.6228, 0.6853, 0.5309], ["O", 0.0266, 0.3233, 0.562], ["Hf", 0.8909, 0.9158, 0.5941], ["O", 0.7925, 0.1843, 0.6385], ["O", 0.5204, 0.1337, 0.7909], ["O", 0.4492, 0.61, 0.5583], ["Ti", 0.5481, 0.0198, 0.2962], ["O", 0.8733, 0.0872, 0.3949], ["N", 0.6461, 0.9496, 0.2378], ["O", 0.3856, 0.0266, 0.483], ["N", 0.0845, 0.282, 0.459], ["O", 0.6202, 0.2867, 0.8879], ["O", 0.9937, 0.8615, 0.7434], ["O", 0.8879, 0.2631, 0.8636], ["O", 0.8252, 0.4017, 0.5693], ["O", 0.073, 0.9219, 0.6213], ["N", 0.6344, 0.5314, 0.4988], ["Hf", 0.3457, 0.449, 0.6202], ["O", 0.6854, 0.8439, 0.5817], ["O", 0.2635, 0.823, 0.5787], ["O", 0.3872, 0.3115, 0.6687], ["O", 0.631, 0.7847, 0.4757], ["O", 0.9536, 0.2934, 0.7466], ["O", 0.0218, 0.1643, 0.3198], ["O", 0.059, 0.6665, 0.3639], ["O", 0.6479, 0.9136, 0.7129], ["O", 0.2039, 0.4102, 0.3532], ["Hf", 0.9991, 0.7522, 0.6735], ["O", 0.2968, 0.6541, 0.2908], ["O", 0.6341, 0.3631, 0.671], ["Hf", 0.1488, 0.659, 0.4494], ["Hf", 0.7829, 0.9766, 0.4625], ["Ti", 0.7261, 0.4339, 0.508], ["O", 0.8783, 0.8815, 0.4264], ["Hf", 0.6625, 0.246, 0.6155], ["Hf", 0.4315, 0.8992, 0.4429], ["Ti", 0.351, 0.7132, 0.5753], ["O", 0.0437, 0.1215, 0.6066], ["O", 0.3393, 0.0815, 0.6025], ["Hf", 0.3592, 0.9359, 0.6462], ["O", 0.0116, 0.1025, 0.7374], ["Hf", 0.1419, 0.0452, 0.7709], ["O", 0.7638, 0.61, 0.3931], ["Ti", 0.8894, 0.7335, 0.4634], ["O", 0.3415, 0.7562, 0.4969], ["O", 0.1144, 0.0179, 0.3723], ["N", 0.8827, 0.7789, 0.5332], ["Ti", 0.6508, 0.5475, 0.3325], ["O", 0.3628, 0.5617, 0.7559], ["Hf", 0.8268, 0.8805, 0.7203], ["Hf", 0.9767, 0.2255, 0.6724], ["O", 0.8685, 0.5736, 0.7086], ["Hf", 0.7157, 0.2405, 0.8328], ["Hf", 0.2268, 0.7682, 0.7683], ["Hf", 0.521, 0.4059, 0.4271], ["Hf", 0.247, 0.7687, 0.331], ["O", 0.8935, 0.5626, 0.4668], ["Hf", 0.2216, 0.1505, 0.6386], ["O", 0.2633, 0.069, 0.7053], ["O", 0.578, 0.8848, 0.3377], ["Hf", 0.3658, 0.4157, 0.7988], ["O", 0.7793, 0.4943, 0.3079], ["O", 0.8267, 0.8693, 0.3117], ["O", 0.0296, 0.4654, 0.4209], ["O", 0.8959, 0.0378, 0.526], ["O", 0.9857, 0.426, 0.6683], ["Hf", 0.9844, 0.2126, 0.8124], ["Ti", 0.6612, 0.2989, 0.318], ["O", 0.6293, 0.0144, 0.4453], ["O", 0.3021, 0.9206, 0.3909], ["O", 0.0994, 0.5546, 0.5176], ["O", 0.0103, 0.6689, 0.6024], ["N", 0.4478, 0.8034, 0.6397], ["O", 0.7857, 0.3823, 0.7801], ["H", 0.5769, 0.9037, 0.2079], ["H", 0.1094, 0.2003, 0.3034], ["H", 0.5184, 0.5992, 0.2515], ["H", 0.7323, 0.0245, 0.2209], ["H", 0.3183, 0.9977, 0.8197], ["H", 0.5529, 0.4964, 0.8713], ["H", 0.5283, 0.267, 0.8885], ["H", 0.0241, 0.0276, 0.8734]]}, "definitions": "The barrier for holes is the channel's valence edge less the insulator's, and that for electrons is the insulator's conduction edge less the channel's. By our own rule, the glass's valence edge passes over one filled level for every 20 anions, which in oxides usually puts it 0.2 to 0.7 eV under the highest, and with nitrogen can put it further. Its conduction edge passes over up to as many empty levels that are spread over fewer than ten atoms.", "run_times": ["r²SCAN and HSE06 on the channel in our DFT code, 2 runs (3 to 12 atoms): 24 to 45 s each on 16 vCPUs (AMD EPYC, Intel Xeon).", "melt, quench and vibrations of the glass with PET-MAD, 6 runs (104 atoms): 2,166 to 2,610 s each on 4 vCPUs (AMD EPYC).", "r²SCAN relaxation of the glass in our DFT code, 6 runs (104 atoms): 320 to 1,186 s each on 16 vCPUs (AMD EPYC, Intel Xeon).", "levels of the glass in our DFT code, once with HSE06 and twice with dielectric-dependent PBE0, 6 runs (104 atoms): 427 to 773 s each on 16 vCPUs (AMD EPYC, Intel Xeon).", "melt and quench of the film with PET-MAD, 16 runs (133 atoms): 2,144 to 3,457 s each on 4 vCPUs (AMD EPYC).", "relaxation of the sheet on the film with PET-MAD and D3, 16 runs (169 atoms): 366 to 717 s each on 4 vCPUs (AMD EPYC).", "r²SCAN+rVV10 relaxation of the stack in our DFT code, 16 runs (169 atoms): 132 to 255 s each on 16 vCPUs (AMD EPYC, Intel Xeon)."]}